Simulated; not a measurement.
{"formula": "Rb2Tl2Se2S", "space_group": "C2/m", "property": "relaxed structure and formation energy", "method": {"name": "r²SCAN+rVV10", "program": "our DFT code"}, "notes": ["A learned potential took the relaxation's first steps, and DFT finished it. No distortion of lower symmetry was looked for, except any that an order of spins or orbitals brings, so the crystal may be unstable against one.", "The values with spin–orbit coupling rest on a further run, with no atom moved. All the others leave it out. In our tests on six compounds, our DFT code and VASP differed by 0.01 eV per atom on average in the coupling's effect on the formation energy.", "The hull is built from a list of measured and predicted phases of these elements, in the same method. Most of those were relaxed by a learned potential and then loosely by DFT, which in a few left the potential's cell as it was.", "Without spin–orbit coupling, which lowers free atoms of Tl, Pb, Bi and Po, the cohesive energy is too high.", "The formation energy is relative to bcc Rb, hcp Tl, trigonal Se and orthorhombic S₈.", "Our list of phases has no other structure of this formula, so none was compared."], "caution": "Some of these results are doubtful; see the notes after them.", "values": {"formation_energy_eV_per_atom": -0.8, "energy_above_hull_meV_per_atom": 59, "cohesive_energy_eV_per_atom": 2.92, "band_gap_eV": 0.31, "gap_is_direct": false, "least_direct_gap_eV": 0.46, "density_g_per_cm3": 5.33, "volume_Å3_per_atom": 34.27, "magnetic_order": "none", "formation_energy_with_spin_orbit_eV_per_atom": -0.782, "band_gap_with_spin_orbit_eV": 0.29, "least_direct_gap_with_spin_orbit_eV": 0.44, "dimensions_of_bonding": 3, "is_polar": false, "nearest_neighbours_Å": {"Tl–S": 2.64, "Tl–Se": 2.87, "Rb–S": 3.28}, "neighbours": {"Rb": "2 S at 3.28 Å and 4 Se (2 at 3.54 and 2 at 3.69 Å) [distorted RbS₂Se₄ trigonal prism]", "Tl": "1 S at 2.64 Å and 3 Se (2 at 2.87 and 1 at 2.99 Å) [TlSSe₃, with angles of 97, 99, 101 and 127°]", "Se": "3 Tl (2 at 2.87 and 1 at 2.99 Å) and 4 Rb (2 at 3.54 and 2 at 3.69 Å)", "S": "2 Tl at 2.64 Å (180° apart) and 4 Rb at 3.28 Å"}, "shortest_distances_of_other_pairs_Å": {"Tl–Tl": 3.86, "Rb–Rb": 3.9}, "lowest_mixture_of_other_formulas": [{"formula": "Rb3TlSe3", "space_group": "P2_1/c", "share_of_atoms": 0.333, "formation_energy_eV_per_atom": -1.076, "structure_is_from": "Alexandria"}, {"formula": "RbTlSe2", "space_group": "I4/mcm", "share_of_atoms": 0.286, "formation_energy_eV_per_atom": -0.816, "structure_is_by_analogy": true}, {"formula": "Tl2S", "space_group": "P3", "share_of_atoms": 0.214, "formation_energy_eV_per_atom": -0.418, "structure_is_from": "the Materials Project"}, {"formula": "Rb3TlS3", "space_group": "C2/m", "share_of_atoms": 0.167, "formation_energy_eV_per_atom": -1.065, "structure_is_by_analogy": true}], "energy_above_that_mixture_meV_per_atom": 59}, "structure": {"cell": {"a": 15.14, "b": 4.353, "c": 8.549, "beta": 121.61}, "sites": [["Rb", "4i", 0.4589, 0, 0.2421], ["Tl", "4i", 0.1936, 0, 0.2814], ["Se", "4i", 0.1613, 0, 0.5971], ["S", "2a", 0, 0, 0]], "relaxed_in": "r²SCAN+rVV10", "before_relaxation": {"source": "a calculated one from the Alexandria database", "space_group": "C2/m", "cell": {"a": 15.337, "b": 4.467, "c": 8.773, "beta": 121.69}, "sites": [["Rb", "4i", 0.4584, 0, 0.2375], ["Tl", "4i", 0.1926, 0, 0.2849], ["Se", "4i", 0.1639, 0, 0.601], ["S", "2a", 0, 0, 0]]}}, "notes_on_the_results": {"notes": ["With a gap as narrow as this crystal's, r²SCAN+rVV10 can put the wrong valley lowest, as it does in Ge.", "Through its 3 Se and 1 S, Tl shares edges with 2 Tl, and corners with 3 Tl (Tl–Se/S–Tl 99 to 180°). That count leaves out Rb.", "No moments survive from a start with parallel spins.", "The band gap is indirect, from a point near k = (0.11, 0.19, 0.4) to a point near k = (0.32, 0, 0.08). The least direct gap lies at a point near k = (0.3, 0, 0.14). Here k is in the reciprocal axes of the conventional cell.", "Spin–orbit coupling changes the gap by at most a third, and on average narrows the direct gaps by under a third of the least one, so the bands are taken not to be inverted by it.", "In r²SCAN+rVV10, a gap as narrow as this crystal's is often half the real one, or less."], "on_the_method": {"known_error": "On compounds with a large volume per atom in our tests, it missed measured formation enthalpies by 0.06 eV per atom and volumes by 1.7% on average. Its competing phases and elements may have used any of our builds. Put on one zero, their energies agreed within 0.13 meV per atom in nine of ten, but about one magnetic run in fifty ended in another state."}}, "run_times": {"relaxation_and_ground_state": ["The learned potential PET-MAD, first guess at the structure, which DFT may not use (7 atoms): 12 s on 4 vCPUs (Intel Xeon).", "Our DFT code, r²SCAN+rVV10 single point, 5 runs (7 atoms): from 5 s (48 k-points, spin-polarised, light settings) to 19 s (189 k-points) on 4 vCPUs, summing to 66 s.", "Our DFT code, r²SCAN+rVV10 relaxation (7 atoms, 96 k-points, 7 steps): 48 s on 16 vCPUs (Intel Xeon).", "Our DFT code, r²SCAN+rVV10 single point with band energies (7 atoms, 96 k-points, bands at 170 k-points): 9 s on 16 vCPUs (Intel Xeon).", "Our DFT code, r²SCAN+rVV10 single point with band energies, 3 runs (7 atoms, 96 k-points): from 7 s (bands at 37 k-points) to 9 s (bands at 35 k-points) on 4 vCPUs (AMD EPYC), summing to 23 s.", "Our DFT code, r²SCAN+rVV10+SOC single point with band energies, 2 runs (7 atoms, 48 k-points): 8 s (bands at 13 k-points) and 13 s (with a search for the band edges over many further k-points) on 16 vCPUs (Intel Xeon).", "Together these used 28 vCPU-minutes."]}}